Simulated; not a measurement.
{"property": "capture of carriers at a defect's level", "host": "α-Al₂O₃", "formula": "Al2O3", "space_group": "R-3c", "defect": "Ga on a site of Al next to an interstitial Cu", "symbol": "Ga_Al–Cu_i", "level": "(+1/0)", "method": "Every value is calculated by DFT, and not measured, in our plane-wave PAW DFT code. Each is under its method's name: the screened hybrid HSE06; DD-r²SCAN, which is r²SCAN with a share of 1/ε∞ = 0.322 of unscreened exact exchange; the middle-range hybrid HISS; or plain r²SCAN, whose gap is too narrow. The cell has 190 sites, on r²SCAN's lattice, with one mean-value k-point and smooth cutoffs centred on 510 eV (HSE06 and HISS) and 540 eV (DD-r²SCAN and r²SCAN). Each charge's start came from a search of many sites, shapes and spins in r²SCAN and HSE06, on an earlier build. HSE06 relaxed those starts. To find two states that a downhill path joins, one charge's structure is then given the other charge and relaxed. Each method relaxed both states at those spins, and followed each along the line through the minima, with closed shells kept unpolarised. Lower electronic states were searched for at both minima's structures, and not at the other points. The points take a looser SCF tolerance than the default, which moved a test's energy by under 0.2 meV. Where the carrier leaves its orbital on the defect, the difference of the two curves is extended as a straight line. Levels have Kumagai and Oba's correction (Phys. Rev. B 89, 195205), and count from that method's own band edges. The ions beyond the cell are added, as a second vibration that a point charge displaces, to the relaxation energies, Huang–Rhys factors, light, barriers and cross-sections. Cross-sections follow Alkauskas, Yan and Van de Walle (Phys. Rev. B 90, 075202), on each method's anharmonic curves. All take HSE06's electron–phonon coupling with the bands within 26 meV of the edge, uncorrected for the cell's charge, and a point charge's Sommerfeld factor at HSE06's harmonic mean mass. That analysis is by our own code. There is no spin–orbit coupling, dispersion term, vibrational entropy or narrowing of the gap by vibrations.", "lab_check": {"result": "This kind missed most of the marks that were set before it was compared with measurements. Only its levels passed. The figures are HSE06's, mostly for Si, Ge and GaN, and no gate oxide or silicon nitride was checked.", "levels": "Passed in HSE06 and DD-r²SCAN, and missed in the other two. 55 of 57 were found, and missed by 0.13 eV on average (10% of the gap), and by up to 0.67. DD-r²SCAN's missed by 0.13, HISS's by 0.18 and r²SCAN's by 0.28. Differences within a host missed by 0.14 eV, which is 90% of their mean size, though those over 0.2 eV had the right sign in 93% of pairs. The only three in oxides (Ga₂O₃ and ZnO) were all about 0.4 eV too shallow (34 to 71% of their depth). HSE06's gaps of GaN and AlN are 8% too narrow, and the other hybrids' 5 to 16% too wide. Oxides' gaps may be further off.", "relaxation_energies": "Missed. 20 were too large by 0.17 eV on average (53% of the measured mean), as an offset and not a factor, and the other hybrids' were larger still. In GaN about 0.07 eV of that comes from how the measured ones are defined. Changes within a host were good to 28%, and those over 0.1 eV had the right sign in 96% of pairs. Ten phonon energies were 37% too low, largely as they leave out the ions beyond the cell.", "light": "Missed. All 16 energies were too low, by 0.45 eV on average (17%; DD-r²SCAN's missed by 12% and HISS's by 11%) and by up to 1.3 in ZnO, though changes over 0.2 eV within a host all had the right sign. Ten widths in GaN were within 11% on average, but their order was unreliable.", "cross_sections": "Missed badly. 30 of 44 got a value. The 16 that release under three times their relaxation energy were off by a median factor of 10, and by up to 10⁵. The other 14 were off by a median factor of about 6,000, and by up to 10¹⁰ or more, nearly all too low, as were all 7 at attractive centres.", "barriers": "Missed. The cross-sections' own had a value for only 11, which missed by 0.02 eV on average, or as much as their size. Of the 16 classical barriers on the curves, 8 were under 0.1 eV, and the rest were 0.12 to 2.3 eV. So a high barrier or a small cross-section here doesn't show that the real capture is slow."}, "known_error": "A random sample, of 69 levels of 25 defects, was repeated in HSE06 in a cell about twice as large, at one k-point. In gaps over 2 eV the levels moved by 0.3% of the gap on average, the relaxation energies by 1.5% of their mean and the barriers by 5% of theirs. In narrower gaps those were 1.3%, 7% and 27%, the last mostly in a few cases. Cross-sections typically moved under twofold, but at worst by over 10⁵ (in Ge). By the later, fuller set of those repeats, about one in nine distances between the minima, and one in seven Huang–Rhys factors, moved by 10% or more. Searching 26 crossings in all coordinates changed their barriers by about 20% of their mean, and lowered 5 by over 0.1 eV. In a small cell, VASP's HSE06 repeated 172 sums of the two relaxation energies to 0.3% of their mean in the wider gaps, and to 0.5% in the narrower. In one more it ended in another electronic state, and was 55% higher. A barrier that rests on an extended curve is rough. Searching 61 defects again, with three times the random moves, found a lower state at 7 of their 183 stable charges (4%).", "definitions": "Q is the mass-weighted distance along the straight line from the higher charge's minimum (x = 0) to the lower's (x = 1). A charge's relaxation energy is its energy at the other's structure above its own minimum. Its phonon energy is from the cell's curvature along Q about that minimum, and its Huang–Rhys factor counts the phonons in its relaxation. A barrier on the curves is the least classical energy at which the two states meet, with the carrier at its band's edge. Tunnelling or a crossing off the line can make a real activation energy far lower, and a repulsive centre's field adds to it. Marcus's is (released − λ)²/4λ, for the mean relaxation energy λ, where the two are within twofold. A capture is inverted if it releases more than the final charge's relaxation energy. Light's energies are vertical ones, between the level and that band's edge. They're given where they lie in the gap and both charges keep the carrier on the defect, and don't show that it glows. A width is at half height, for a Gaussian. It takes one vibration along the line for all those in the cell, and so is narrower than they would give wherever soft and stiff ones both take part. A cross-section is for direct capture by many phonons alone, into one final structure, and is the coefficient over √(3kT/m), with the density-of-states mass. It leaves out capture through excited or hydrogen-like states, other vibrations, Auger capture and light, so a real one can be far larger. The carrier is taken to be in its band, though many oxides trap holes by themselves. A host's atom between the sites, with an empty site beside it, has sometimes just swung aside by about 1 Å, with its bonds whole. A small v is a vacancy.", "notes_with_values_in_HSE06_unless_they_name_another_method": ["Some of these results are doubtful; see the notes after them."], "band_gap_eV": {"HSE06": 8.11, "DD-r²SCAN": 10.15, "HISS": 9.45, "r²SCAN": 7.15}, "level_above_valence_band_eV": {"HSE06": 6.89, "DD-r²SCAN": 7.95, "HISS": 7.56, "r²SCAN": 5.96}, "distance_between_the_minima_u½Å": {"HSE06": 6.02, "DD-r²SCAN": 6.85, "HISS": 6.78, "r²SCAN": 6.37}, "longest_move_of_an_atom_Å": {"HSE06": 0.47, "DD-r²SCAN": 0.55, "HISS": 0.55, "r²SCAN": 0.51}, "part_of_each_relaxation_energy_from_ions_beyond_the_cell_eV": 0.39, "states": [{"charge": 1, "net_spin_μB": 0, "structure_in_HSE06": "One Cu lies between the sites, with 6 O at 2.05 to 2.07 Å and 2 Al at 2.18 to 2.20 Å. One Ga lies on a 6-fold site of Al, with 6 O at 1.86 to 2.12 Å. Those two atoms are 4.74 Å apart.", "relaxation_energy_eV": {"HSE06": 2.8, "DD-r²SCAN": 3.17, "HISS": 3.15, "r²SCAN": 2.77}, "phonon_energy_meV": {"HSE06": 31, "DD-r²SCAN": 31, "HISS": 31, "r²SCAN": 30}, "Huang_Rhys_factor": {"HSE06": 80.0, "DD-r²SCAN": 93.0, "HISS": 93.0, "r²SCAN": 82.0}}, {"charge": 0, "net_spin_μB": 1, "structure_in_HSE06": "One Cu lies between the sites, with 6 O at 1.94 to 2.31 Å and 1 Al at 2.20 Å. One Ga lies 0.57 Å from a 6-fold site of Al, with 3 O at 1.86 Å. Those two atoms are 4.63 Å apart. Of the host's other atoms, these have drawn apart: Al–O from 1.86 to 2.47 Å, Al–O from 1.86 to 2.47 Å and Al–O from 1.86 to 2.47 Å.", "relaxation_is_a_rough_one_from_an_extended_curve_in": "HSE06, DD-r²SCAN, HISS and r²SCAN", "relaxation_energy_eV": {"HSE06": 2.18, "DD-r²SCAN": 2.68, "HISS": 2.42, "r²SCAN": 2.09}, "phonon_energy_meV": {"HSE06": 22, "DD-r²SCAN": 23, "HISS": 23, "r²SCAN": 22}, "Huang_Rhys_factor": {"HSE06": 84.0, "DD-r²SCAN": 100.0, "HISS": 92.0, "r²SCAN": 80.0}}], "electron_capture": {"reaction": "Ga_Al–Cu_i(+1) + e⁻ → Ga_Al–Cu_i(0)", "centre": "attractive", "energy_released_eV": {"HSE06": 1.22, "DD-r²SCAN": 2.2, "HISS": 1.89, "r²SCAN": 1.19}, "barrier_rests_on_an_extended_curve_in": "HSE06, DD-r²SCAN, HISS and r²SCAN", "barrier_on_the_curves_eV": {"DD-r²SCAN": 0.03, "HISS": 0.05}, "Marcus's_barrier_eV": {"HSE06": 0.16, "DD-r²SCAN": 0.05, "HISS": 0.07, "r²SCAN": 0.16}, "absorbed_light_that_frees_the_carrier_eV": {"HSE06": 4.03, "DD-r²SCAN": 5.37, "HISS": 5.03, "r²SCAN": 3.96}, "doubts_on_the_cross_section": "A value over 1.1e-13 cm² passes what s-wave scattering allows at 300 K, so it only shows that the capture is very fast.", "direct_multiphonon_cross_section_at_300_K_cm²": {"HSE06": 3e-14, "DD-r²SCAN": 1.7e-12, "HISS": 1.1e-12, "r²SCAN": 3.9e-14}, "its_range_among_the_hybrids_in_decades": 1.8, "in_HSE06": {"coupling_eV_per_u½Å": 0.11, "coupling_taken_at": "Ga_Al–Cu_i(0)", "Sommerfeld_factor_at_300_K": 10.0, "coefficient_at_300_K_cm³_per_s": 5.7e-07, "cross_section_cm²": {"150 K": 7.4e-15, "450 K": 6e-14}, "its_activation_energy_near_300_K_eV": 0.05}}, "hole_capture": {"reaction": "Ga_Al–Cu_i(0) + h⁺ → Ga_Al–Cu_i(+1)", "centre": "neutral", "energy_released_eV": {"HSE06": 6.89, "DD-r²SCAN": 7.95, "HISS": 7.56, "r²SCAN": 5.96}, "barrier_on_the_curves_eV": {"HSE06": "over 2.5", "DD-r²SCAN": "over 2.5", "HISS": "over 2.5"}, "Marcus's_barrier_eV": {"HSE06": 1.94, "DD-r²SCAN": 2.16, "HISS": 2.05, "r²SCAN": 1.29}, "emitted_light_eV": {"HSE06": 4.09, "DD-r²SCAN": 4.78, "HISS": 4.41, "r²SCAN": 3.19}, "its_width_at_0_K_eV": {"HSE06": 0.67, "DD-r²SCAN": 0.67, "HISS": 0.67, "r²SCAN": 0.65}, "doubts_on_the_cross_section": "The coupling along the line is very weak, as it is where symmetry forbids it, so other vibrations, or a band just past the edge, may carry the capture.", "direct_multiphonon_cross_section_at_300_K_cm²": {"HSE06": "under 1e-24", "DD-r²SCAN": "under 1e-24", "HISS": "under 1e-24", "r²SCAN": "under 1e-24"}, "in_HSE06": {"coupling_eV_per_u½Å": 0.0023, "coupling_taken_at": "Ga_Al–Cu_i(0)", "Sommerfeld_factor_at_300_K": 1.0}}, "agreement_between_methods": {"the_level_lies": {"in the gap's upper half": "HSE06, DD-r²SCAN, HISS and r²SCAN"}, "the_lower_barrier_on_the_curves_is": {"the electron's": "HSE06, DD-r²SCAN, HISS and r²SCAN"}, "the_electron's_capture_is": {"not inverted": "HSE06, DD-r²SCAN, HISS and r²SCAN"}, "the_hole's_capture_is": {"inverted": "HSE06, DD-r²SCAN, HISS and r²SCAN"}, "range_of_λ_among_the_hybrids_as_percent_of_its_mean": 16}, "atoms_in_HSE06": {"orbital_that_takes_the_carrier": "By Löwdin's projections at x = 0.5 and one k-point, which can make like atoms differ, it has 45% on Ga1 (mostly s), 6% on O12 (mostly p), 6% on O11 (mostly p), 6% on O10 (mostly p), 6% on O2 (mostly p) and 6% on O3 (mostly p), and 3% on the half of the atoms that is furthest from the defect.", "bonds_and_near_distances_that_change_most_Å_from_+1_to_0": ["O12–Ga1 2.116 → 2.601", "O10–Ga1 2.116 → 2.601", "O11–Ga1 2.116 → 2.601", "Al1–O6 2.019 → 2.473", "Al1–O4 2.019 → 2.473", "Al1–O5 2.019 → 2.473"], "columns": "atom | place at x = 0, in Å from the defect's middle | move to x = 1, in Å | moments at x = 0 and 1, in μB | Bader charges likewise", "nearest_atoms": ["Cu1 | 0.00 0.00 2.37 | 0.00 0.00 -0.46 | 0.00 0.00 | 0.55 0.54", "Ga1 | 0.00 0.00 -2.37 | 0.00 0.00 -0.35 | 0.00 0.37 | 2.02 1.35", "O1 | -0.96 1.44 -3.05 | -0.05 0.07 -0.04 | 0.00 0.07 | -1.60 -1.60", "O2 | -0.77 -1.55 -3.05 | -0.04 -0.08 -0.04 | 0.00 0.07 | -1.60 -1.60", "O3 | 1.73 0.11 -3.05 | 0.09 0.01 -0.04 | 0.00 0.07 | -1.60 -1.60", "O4 | -0.78 1.53 1.25 | -0.03 0.14 0.10 | 0.00 0.00 | -1.67 -1.63", "O5 | -0.93 -1.44 1.25 | -0.10 -0.10 0.10 | 0.00 0.00 | -1.67 -1.63", "O6 | 1.71 -0.08 1.25 | 0.14 -0.04 0.10 | 0.00 0.00 | -1.67 -1.63", "O7 | -1.70 0.08 3.55 | 0.05 0.02 -0.03 | 0.00 0.00 | -1.68 -1.71", "O8 | 0.92 1.43 3.55 | -0.01 -0.05 -0.03 | 0.00 0.00 | -1.68 -1.71", "O9 | 0.78 -1.51 3.55 | -0.04 0.04 -0.03 | 0.00 0.00 | -1.68 -1.71", "O10 | 0.76 -1.29 -0.88 | 0.07 -0.18 0.14 | 0.00 0.08 | -1.66 -1.71", "O11 | -1.50 -0.01 -0.88 | -0.19 0.03 0.14 | 0.00 0.08 | -1.66 -1.71", "O12 | 0.74 1.30 -0.88 | 0.12 0.15 0.14 | 0.00 0.08 | -1.66 -1.71", "Al1 | 0.00 0.00 0.19 | 0.00 0.00 -0.47 | 0.00 0.10 | 2.57 2.51"]}, "curves_in_HSE06": {"columns": "x | Q in u½Å | the cell's energy in eV above its own minimum, of Ga_Al–Cu_i(+1) | of Ga_Al–Cu_i(0). Brackets mark a point that the curve leaves out, as one charge's electrons are changing their state there or before it, and a dash one that wasn't obtained.", "points": ["-0.64 | -3.85 | 2.640 | (3.798)", "-0.49 | -2.98 | 1.434 | (2.621)", "-0.34 | -2.08 | 0.630 | (1.834)", "-0.21 | -1.24 | 0.205 | (1.407)", "0.00 | 0.00 | 0.000 | (1.122)", "0.25 | 1.50 | 0.225 | (0.860)", "0.50 | 3.01 | 0.773 | 0.443", "0.75 | 4.51 | 1.517 | 0.121", "1.00 | 6.02 | 2.410 | 0.000", "1.27 | 7.67 | 3.581 | 0.177", "1.50 | 9.01 | 4.721 | 0.626", "1.72 | 10.38 | 6.103 | 1.419", "1.96 | 11.77 | 7.776 | 2.609"]}, "host_crystal": {"primitive_cell_Å": ["-4.7596 0.0000 0.0000", "2.3798 -4.1219 0.0000", "-2.3798 1.3740 4.3321"], "supercell_matrix": [[-2, -3, -1], [0, 2, -1], [3, 0, -1]], "nearest_image_Å": 12.7, "means_over_directions_in_r²SCAN": {"optical_permittivity": 3.1, "static_permittivity": 10.1, "mean_longitudinal_optical_phonon_meV": 108}, "masses_of_one_band_and_valley_in_HSE06": {"electron": {"density_of_states": 0.38, "harmonic_mean": 0.38}, "hole": {"density_of_states": 2.1, "harmonic_mean": 0.9}}}, "notes_on_the_results": {"notes_with_values_in_HSE06_unless_they_name_another_method": ["In Ga_Al–Cu_i(+1) the parts have moved apart.", "This Ga_Al–Cu_i(0) lies 0.33 eV above the lowest that was found at that charge, and so is metastable. The level between the two charges' lowest states is at 6.56 eV from the valence band's edge.", "In Ga_Al–Cu_i(0) the parts have moved apart.", "In DD-r²SCAN the curves leave out one or more points at or between the minima, from where the energy or slope breaks from their trend, so barriers beyond that are less sure."]}, "run_times": ["HSE06 relaxation and search for lower electronic states in our DFT code, 4 runs (191 atoms): 22 to 36 s each on one H100.", "HSE06 in our DFT code: both charges' relaxations, the points of both curves, and the searches for lower electronic states (191 atoms): 159 s on one H100.", "HSE06 relaxation of the perfect supercell, and band edges in the primitive cell, in our DFT code (190 atoms): 22 s on one H200.", "HSE06 electron–phonon couplings with the band edges in our DFT code (191 atoms): 87 s on one H100.", "DD-r²SCAN in our DFT code: both charges' relaxations, the points of both curves, and the searches for lower electronic states (191 atoms): 302 s on one H100.", "DD-r²SCAN relaxation of the perfect supercell, and band edges in the primitive cell, in our DFT code (190 atoms): 14 s on one H200.", "HISS in our DFT code: both charges' relaxations, the points of both curves, and the searches for lower electronic states (191 atoms): 214 s on one H100.", "HISS relaxation of the perfect supercell, and band edges in the primitive cell, in our DFT code (190 atoms): 28 s on one H200.", "r²SCAN in our DFT code: both charges' relaxations, the points of both curves, and the searches for lower electronic states (191 atoms): 807 s on 32 vCPUs (Intel Xeon 6975P-C).", "r²SCAN relaxation of the perfect supercell, and band edges in the primitive cell, in our DFT code (190 atoms): 12 s on 32 vCPUs (AMD EPYC)."]}